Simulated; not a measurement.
{"formula": "Bi2CoPdO6", "space_group": "P2_1/c", "property": "magnetic ground state among collinear orders", "method": {"name": "r²SCAN+U (U = 2.3 eV on Co)", "program": "dft", "known_error": "On oxides and halides with a U in our tests, it told rightly whether a magnet has a net moment or is an antiferromagnet in 158 of 184, missed measured ordered moments by 0.3 μB on average, and gave an order to 10 of 11 that really have none. Its competing phases and elements may have used one too. Put on one zero, their energies agreed within 0.13 meV per atom in nine of ten, but about one magnetic run in fifty ended in another state."}, "notes": ["The moments are spins alone, and a site's is that within a sphere whose radius is about 0.4 of its atom's shortest bond.", "The values with spin–orbit coupling rest on a further run, with no atom moved and the spins started along c. All the others leave it out.", "In our tests on oxides, the gap in r²SCAN with a U missed measured ones by 0.5 eV on average, and was about as often too wide as too narrow."], "caution": "Some of these results are doubtful; see the notes after them.", "structure": {"cell": {"a": 5.441, "b": 5.799, "c": 9.459, "beta": 124.33}, "sites": [["Bi", "4e", 0.2459, 0.0618, 0.7363], ["Co", "2a", 0, 0, 0], ["Pd", "2d", 0.5, 0, 0.5], ["O", "4e", 0.1525, 0.0376, 0.2542], ["O", "4e", 0.2121, 0.6798, 0.0301], ["O", "4e", 0.3612, 0.2137, 0.0606]], "relaxed_in": "r²SCAN+U (U = 2.3 eV on Co)", "starting_structure": "a calculated one from the Open Quantum Materials Database"}, "values": {"magnetic_order": "antiferromagnetic", "kind_of_order_is_decided_in_this_method": true, "net_moment_μB_per_formula_unit": 0.0, "site_moments_μB": {"Co": [2.55, -2.55]}, "with_spin_orbit": {"sizes_of_spin_moments_μB": {"Co": 2.55}}, "without_it_on_the_same_k_points": {"sizes_of_spin_moments_μB": {"Co": 2.55}}, "list_of_orders": [{"order": "the ground state's order (spins opposed in all of the Co–Co pairs at 5.44 Å, none at 5.55 Å and none at 5.80 Å)", "energy_meV_per_magnetic_atom": -5.0}, {"order": "spins opposed in all of the Co–Co pairs at 5.44 Å, half at 5.55 Å and none at 5.80 Å", "energy_meV_per_magnetic_atom": -3.5}, {"order": "spins opposed in all of the Co–Co pairs at 5.44 Å, all at 5.55 Å and none at 5.80 Å", "energy_meV_per_magnetic_atom": -2.5}, {"order": "spins opposed in none of the Co–Co pairs at 5.44 Å, half at 5.55 Å and all at 5.80 Å", "energy_meV_per_magnetic_atom": -2.1}, {"order": "parallel spins", "energy_meV_per_magnetic_atom": 0}]}, "ground_state": {"method": "r²SCAN+U", "program": "dft", "energy_above_hull_meV_per_atom": 53}, "notes_on_the_results": {"notes": ["By their coarse meshes of k-points, the list's energies can be several meV off.", "Spins are opposed in all of the Co–Co pairs at 5.44 Å and in none at 5.55 Å. The spins form alternating (100) layers, 4.5 Å apart.", "This is the lowest state found from nine collinear starts. The list's distances and energies, per Co, are from rougher runs with fewer k-points, on the structure relaxed from parallel spins. With the full k-points, and relaxed only where that promised a gain, this state lies 5.0 meV per Co below parallel spins. Relaxing this order promised next to no gain, so its structure is the one to which the parallel start relaxed. The list leaves out further states, from −1.4 up.", "The electrons with a U may settle in several states, and this is the lowest that a search found in this cell."]}}